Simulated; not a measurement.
{"material": "Pb(111) on Pb-ended PbTiO₃(100) (tetragonal perovskite structure)", "family": "metal films on oxides and halides", "design": {"metal": "Pb(111)", "substrate": "PbTiO3(100):Pb"}, "interface": "Pb(111) on Pb-ended PbTiO₃(100) (tetragonal perovskite structure)", "metal_structure": "fcc", "model": "A clean film on a clean face, at 0 K. It is strained to a common cell with at least six of its atoms to a layer, and never to a smaller one or a multiple of that, even where the two lattices match, so it usually meets the face at many different sites. The work of adhesion is the work to part them, or twice the metal's surface energy if that is less. The contact angle follows from it by the Young–Dupré equation.", "method": "r²SCAN+rVV10 with PAW, in the DFT code. The learned potential PET-MAD searched for the face's reconstruction and the film's placing, and DFT relaxed the lowest that it found, with the ceramic's lower half held and the film's outer layers rigid. There is no dipole correction. Each material's crystal, the ceramic's surface energy and the metal's were calculated once beforehand, and aren't among this design's timed runs. The crystals are from the DFT code, and a surface energy whose method isn't given above is from the DFT code.", "check_against_measurements": {"summary": "The work of adhesion was compared with published wetting, mostly read at second hand (Harding 1970, Ogino 1973, Li 1992, Gladkikh 2015, and others). Nearly all is of liquid drops, whose works were divided by 0.78, the median ratio of the liquids' measured tensions to the calculated surface energies. On 46 pairs, changes were 0.73 J/m² off, against 0.84 for predicting none, but changes of substrate alone were no better than predicting none, and Fe, Co and Ni on silica came out about 1 J/m² too low. So the least change is supported only for a change of metal. A single contact angle, fitted to all pairs, does better, at 0.60. Pairs that reacted in the laboratory were left out, though some are allowed here, such as Ti on MgO. The angle was not scored, and the height and the barrier are unchecked. Three pairs that were found later, on Y₂O₃ and BaTiO₃, were missed by 0.4 to 0.6 J/m², and leave those figures nearly as they are. Only 16 of the listed crystals were compared, so the rest are unchecked, as are films of Sb, Bi and compounds.", "properties": {"work of adhesion": {"bar": "missed, with an error in a change of 0.73 J/m² where at most 0.45 was allowed, and 73% of signs right where 80% were needed", "least_change_taken_as_resolved": "0.8 J/m²"}}, "failed": {"a work of adhesion's change between two substrates": "an error in a change of 0.68 J/m², against a bar of 0.45 and 0.60 for predicting no change"}}, "warnings": ["This face's ending names its highest atoms, or an ionic crystal's highest cation, which needn't make up its whole outer plane.", "There is no Hubbard U, and no spin unless the metal is a magnet, so electrons that pass to the oxide's cations are poorly described.", "There is no spin–orbit coupling, which weakens the bonds of metallic bismuth, and lowers the conduction edge of a compound of lead or bismuth."], "work_of_adhesion_J_per_m2": 0.44, "work_to_part_J_per_m2": 0.44, "work_to_part_before_sides_relax_J_per_m2": 0.55, "work_to_part_by_PET_MAD_J_per_m2": 0.19, "given_back_as_sides_relax_J_per_m2": {"film": 0.08, "ceramic": 0.04}, "contact_angle_degrees": 93, "metal_surface_energy_J_per_m2": 0.47, "ceramic_surface_energy_mean_of_both_faces_J_per_m2": 1.07, "first_layer_above_highest_ceramic_atom_angstrom": 3.1, "first_layer_to_nearest_ceramic_atom": {"Pb–Ti": {"least_angstrom": 4.33, "mean_angstrom": 5.29, "film_atoms": 8, "film_atoms_near_the_least": 1, "near_means_within_angstrom": 0.35}, "Pb–O": {"least_angstrom": 2.45, "mean_angstrom": 3.56, "film_atoms": 8, "film_atoms_near_the_least": 1, "near_means_within_angstrom": 0.35}, "Pb–Pb": {"least_angstrom": 3.47, "mean_angstrom": 3.64, "film_atoms": 8, "film_atoms_near_the_least": 7, "near_means_within_angstrom": 0.35}}, "in_the_top_angstrom_of_a_cell_of_the_bare_face": "1 Pb and 1 O", "area_angstrom2": 81.7, "film_principal_strains": [0.026, -0.0639], "angle_as_laid_between_film_shortest_in_plane_bond_and_face_shortest_repeat_degrees": 8.8, "k_mesh": [3, 3, 1], "electron_barrier_with_HSE06_edges_eV": 1.15, "ceramic_HSE06_gap_on_its_mesh_eV": 2.92, "barrier_range_over_the_middle_atoms_eV": 0.16, "barrier_definition": "The bulk's HSE06 conduction edge, lined up on the electrostatic potential at the slab's middle atoms, less the slab's r²SCAN+rVV10 Fermi level. The range is the span of those atoms' line-ups. That span is between single sites of a thin, relaxed slab, and isn't the mean's error. In 173 test designs the innermost atoms alone moved the mean by at most about 0.25 eV.", "crystals": ["PbTiO₃ is indexed in P4mm, with a = 3.874 Å, c = 4.215 Å, as DFT relaxed it. It started from the Crystallography Open Database's entry 2107521, which PET-MAD relaxed first."], "structure_relaxed_by_PET_MAD": {"cell_angstrom": [[-7.749, 4.215, 0.0], [-3.874, -8.43, 0.0], [0.0, 0.0, 32.97]], "elements": ["Ti", "Ti", "Ti", "Ti", "Ti", "O", "O", "O", "O", "O", "O", "O", "O", "O", "O", "Pb", "Pb", "Pb", "Pb", "Pb", "O", "O", "O", "O", "O", "Ti", "Ti", "Ti", "Ti", "Ti", "O", "O", "O", "O", "O", "O", "O", "O", "O", "O", "Pb", "Pb", "Pb", "Pb", "Pb", "O", "O", "O", "O", "O", "Ti", "Ti", "Ti", "Ti", "Ti", "O", "O", "O", "O", "O", "O", "O", "O", "O", "O", "Pb", "Pb", "Pb", "Pb", "Pb", "O", "O", "O", "O", "O", "Pb", "Pb", "Pb", "Pb", "Pb", "Pb", "Pb", "Pb", "Pb", "Pb", "Pb", "Pb", "Pb", "Pb", "Pb", "Pb", "Pb", "Pb", "Pb", "Pb", "Pb", "Pb", "Pb", "Pb", "Pb", "Pb", "Pb", "Pb", "Pb", "Pb", "Pb", "Pb"], "positions_angstrom": [[-5.812, -2.273, 5.698], [-5.812, 1.942, 5.698], [-1.937, -2.273, 5.698], [-5.812, -6.488, 5.698], [-9.686, -2.273, 5.698], [-5.812, -0.522, 5.649], [-9.686, -4.737, 5.649], [-1.938, -0.522, 5.649], [-5.812, -4.737, 5.649], [-9.686, -0.522, 5.649], [-7.749, -2.593, 5.5], [-7.749, 1.622, 5.5], [-3.875, -2.593, 5.5], [-3.875, 1.622, 5.5], [-3.875, -6.808, 5.5], [-7.749, -4.272, 7.38], [-7.749, -0.057, 7.38], [-3.874, -4.272, 7.38], [-3.874, -0.057, 7.38], [-7.749, 4.158, 7.38], [-5.812, -2.581, 7.504], [-5.812, 1.634, 7.504], [-1.938, -2.581, 7.504], [-5.812, -6.796, 7.504], [-9.686, -2.581, 7.504], [-5.812, -2.249, 9.474], [-5.812, 1.966, 9.474], [-1.937, -2.249, 9.474], [-5.812, -6.464, 9.474], [-9.686, -2.249, 9.474], [-5.812, -0.485, 9.474], [-9.686, -4.7, 9.474], [-1.937, -0.485, 9.474], [-5.812, -4.7, 9.474], [-9.686, -0.485, 9.474], [-7.749, -2.609, 9.474], [-7.749, 1.606, 9.474], [-3.874, -2.609, 9.474], [-3.874, 1.606, 9.474], [-3.874, -6.824, 9.474], [-7.749, -4.175, 11.359], [-7.751, 0.042, 11.364], [-3.873, -4.175, 11.362], [-3.88, 0.042, 11.364], [-3.874, -8.389, 11.361], [-5.815, -2.61, 11.395], [-5.812, 1.606, 11.393], [-1.939, -2.61, 11.394], [-5.809, -6.825, 11.394], [-9.688, -2.609, 11.397], [-5.812, -2.235, 13.397], [-5.815, 1.984, 13.398], [-1.94, -2.228, 13.397], [-5.814, -6.455, 13.395], [-9.685, -2.242, 13.402], [-5.812, -0.469, 13.397], [-9.685, -4.673, 13.406], [-1.935, -0.458, 13.401], [-5.816, -4.684, 13.397], [-9.683, -0.475, 13.398], [-7.749, -2.634, 13.37], [-7.75, 1.589, 13.36], [-3.876, -2.632, 13.36], [-3.874, 1.588, 13.363], [-3.872, -6.844, 13.373], [-7.735, -4.073, 15.224], [-7.76, 0.17, 15.24], [-3.873, -4.058, 15.23], [-3.882, 0.185, 15.258], [-3.88, -8.26, 15.246], [-5.811, -2.646, 15.254], [-5.81, 1.576, 15.239], [-1.938, -2.643, 15.238], [-5.816, -6.847, 15.253], [-9.685, -2.634, 15.273], [-9.681, -2.108, 18.308], [-14.004, 1.611, 18.457], [-10.607, 1.065, 18.627], [-12.105, -4.715, 18.786], [-8.729, -5.257, 18.66], [-13.094, -1.586, 18.465], [-11.13, -7.903, 18.777], [-15.505, -4.217, 18.83], [-11.232, -0.859, 21.311], [-7.875, -1.404, 21.408], [-12.25, 2.282, 21.515], [-13.645, -3.451, 21.522], [-10.234, -3.981, 21.456], [-14.595, -0.308, 21.36], [-12.74, -6.661, 21.561], [-9.323, -7.159, 21.563], [-13.095, 0.369, 24.61], [-9.705, -0.158, 24.61], [-6.315, -0.685, 24.61], [-15.516, -2.266, 24.61], [-12.126, -2.792, 24.61], [-8.736, -3.319, 24.61], [-14.548, -5.427, 24.61], [-11.158, -5.954, 24.61], [-10.189, -2.09, 27.47], [-14.548, 1.598, 27.47], [-11.158, 1.071, 27.47], [-12.611, -4.724, 27.47], [-9.221, -5.251, 27.47], [-13.579, -1.563, 27.47], [-11.642, -7.886, 27.47], [-16.001, -4.197, 27.47]]}, "structure_relaxed_by_DFT": {"cell_angstrom": [[-7.749, 4.215, 0.0], [-3.874, -8.43, 0.0], [0.0, 0.0, 32.97]], "elements": ["Ti", "Ti", "Ti", "Ti", "Ti", "O", "O", "O", "O", "O", "O", "O", "O", "O", "O", "Pb", "Pb", "Pb", "Pb", "Pb", "O", "O", "O", "O", "O", "Ti", "Ti", "Ti", "Ti", "Ti", "O", "O", "O", "O", "O", "O", "O", "O", "O", "O", "Pb", "Pb", "Pb", "Pb", "Pb", "O", "O", "O", "O", "O", "Ti", "Ti", "Ti", "Ti", "Ti", "O", "O", "O", "O", "O", "O", "O", "O", "O", "O", "Pb", "Pb", "Pb", "Pb", "Pb", "O", "O", "O", "O", "O", "Pb", "Pb", "Pb", "Pb", "Pb", "Pb", "Pb", "Pb", "Pb", "Pb", "Pb", "Pb", "Pb", "Pb", "Pb", "Pb", "Pb", "Pb", "Pb", "Pb", "Pb", "Pb", "Pb", "Pb", "Pb", "Pb", "Pb", "Pb", "Pb", "Pb", "Pb", "Pb"], "positions_angstrom": [[-5.812, -2.273, 5.698], [-5.812, 1.942, 5.698], [-1.937, -2.273, 5.698], [-5.812, -6.488, 5.698], [-9.686, -2.273, 5.698], [-5.812, -0.522, 5.649], [-9.686, -4.737, 5.649], [-1.938, -0.522, 5.649], [-5.812, -4.737, 5.649], [-9.686, -0.522, 5.649], [-7.749, -2.593, 5.5], [-7.749, 1.622, 5.5], [-3.875, -2.593, 5.5], [-3.875, 1.622, 5.5], [-3.875, -6.808, 5.5], [-7.749, -4.272, 7.38], [-7.749, -0.057, 7.38], [-3.874, -4.272, 7.38], [-3.874, -0.057, 7.38], [-7.749, 4.158, 7.38], [-5.812, -2.581, 7.504], [-5.812, 1.634, 7.504], [-1.938, -2.581, 7.504], [-5.812, -6.796, 7.504], [-9.686, -2.581, 7.504], [-5.812, -2.249, 9.474], [-5.812, 1.966, 9.474], [-1.937, -2.249, 9.474], [-5.812, -6.464, 9.474], [-9.686, -2.249, 9.474], [-5.812, -0.485, 9.474], [-9.686, -4.7, 9.474], [-1.937, -0.485, 9.474], [-5.812, -4.7, 9.474], [-9.686, -0.485, 9.474], [-7.749, -2.609, 9.474], [-7.749, 1.606, 9.474], [-3.874, -2.609, 9.474], [-3.874, 1.606, 9.474], [-3.874, -6.824, 9.474], [-7.748, -4.185, 11.349], [-7.749, 0.028, 11.354], [-3.874, -4.188, 11.351], [-3.882, 0.032, 11.353], [-3.875, -8.4, 11.347], [-5.82, -2.608, 11.383], [-5.81, 1.61, 11.377], [-1.939, -2.616, 11.377], [-5.804, -6.822, 11.38], [-9.686, -2.596, 11.395], [-5.814, -2.236, 13.371], [-5.815, 1.997, 13.364], [-1.943, -2.229, 13.363], [-5.815, -6.459, 13.368], [-9.687, -2.256, 13.384], [-5.815, -0.462, 13.365], [-9.685, -4.653, 13.374], [-1.922, -0.447, 13.36], [-5.825, -4.678, 13.366], [-9.682, -0.488, 13.372], [-7.754, -2.623, 13.347], [-7.749, 1.611, 13.309], [-3.876, -2.615, 13.313], [-3.878, 1.608, 13.314], [-3.87, -6.831, 13.348], [-7.692, -4.129, 15.161], [-7.743, 0.18, 15.191], [-3.87, -4.044, 15.196], [-3.912, 0.177, 15.213], [-3.956, -8.328, 15.169], [-5.8, -2.644, 15.222], [-5.812, 1.595, 15.201], [-1.928, -2.623, 15.195], [-5.832, -6.849, 15.217], [-9.685, -2.631, 15.303], [-9.658, -2.23, 17.716], [-14.014, 1.527, 18.312], [-10.573, 0.917, 18.521], [-12.115, -4.833, 18.593], [-8.77, -5.355, 18.476], [-13.091, -1.692, 18.336], [-11.096, -8.002, 18.617], [-15.501, -4.344, 18.671], [-11.259, -0.951, 21.165], [-7.94, -1.498, 21.206], [-12.323, 2.183, 21.311], [-13.632, -3.512, 21.276], [-10.233, -4.066, 21.222], [-14.642, -0.378, 21.157], [-12.775, -6.749, 21.326], [-9.344, -7.243, 21.335], [-12.936, 0.329, 24.229], [-9.546, -0.198, 24.229], [-6.156, -0.725, 24.229], [-15.357, -2.305, 24.229], [-11.967, -2.832, 24.229], [-8.577, -3.359, 24.229], [-14.389, -5.466, 24.229], [-10.998, -5.993, 24.229], [-10.03, -2.13, 27.089], [-14.389, 1.558, 27.089], [-10.999, 1.032, 27.089], [-12.452, -4.764, 27.089], [-9.061, -5.291, 27.089], [-13.42, -1.603, 27.089], [-11.483, -7.925, 27.089], [-15.842, -4.237, 27.089]]}, "run_times": ["search of a film's placings with PET-MAD (107 atoms): 79 s on 16 vCPUs (AMD EPYC).", "r²SCAN+rVV10 relaxation of a slab, 5 runs (32 to 107 atoms): 33 to 347 s each on 16 vCPUs (AMD EPYC, Intel Xeon).", "r²SCAN+rVV10 relaxation of a joined cell (107 atoms): 491 s on 16 vCPUs (AMD EPYC).", "r²SCAN+rVV10 relaxation of a bare slab, 2 runs (75 atoms): 85 to 439 s each on 16 vCPUs (AMD EPYC, Intel Xeon).", "r²SCAN+rVV10 relaxation of a bare film in the DFT code, 2 runs (32 atoms): 93 to 153 s each on 16 vCPUs (AMD EPYC, Intel Xeon).", "r²SCAN+rVV10 single point of a crystal (5 atoms): 5 s on 16 vCPUs (AMD EPYC).", "HSE06 single point of a crystal (5 atoms): 7 s on 16 vCPUs (AMD EPYC).", "r²SCAN+rVV10 single point of a joined cell (107 atoms): 70 s on 16 vCPUs (AMD EPYC)."]}